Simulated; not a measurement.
{"formula": "Sc6AuSb2", "space_group": "P-62m", "property": "relaxed structure and formation energy", "method": {"name": "r²SCAN", "program": "our DFT code", "known_error": "On compounds other than oxides and halides in our tests, it missed measured formation enthalpies by 0.06 eV per atom and volumes by 1.6% on average. Its competing phases and elements may have used any of our builds. Put on one zero, their energies agreed within 0.13 meV per atom in nine of ten, but about one magnetic run in fifty ended in another state."}, "notes": ["A learned potential took the relaxation's first steps, and DFT finished it. No distortion of lower symmetry was looked for, except any that an order of spins or orbitals brings, so the crystal may be unstable against one.", "The values with spin–orbit coupling rest on a further run, with no atom moved and the spins started along c. All the others leave it out. In our tests on six compounds, our DFT code and VASP differed by 0.01 eV per atom on average in the coupling's effect on the formation energy.", "The hull is built from a list of measured and predicted phases of these elements, in the same method. Most of those were relaxed by a learned potential and then loosely by DFT, which in a few left the potential's cell as it was.", "In our tests the cohesive energies of 22 transition metals missed by 0.4 eV per atom on average, and a compound carries its elements' errors in proportion.", "The states at the Fermi level are averaged over about 0.1 eV.", "A label such as Sc1 counts that element's sites, in the structure's order.", "The formation energy is relative to hcp Sc (ferromagnetic in r²SCAN, unlike the real metal; the moments lower that metal by about 40 meV per Sc atom), fcc Au and rhombohedral Sb.", "Our list of phases has no other structure of this formula, so none was compared.", "r²SCAN can give a metal moments that are too large, or that the real one lacks, and can choose the wrong order."], "values": {"formation_energy_eV_per_atom": -0.802, "energy_above_hull_meV_per_atom": 35, "cohesive_energy_eV_per_atom": 4.43, "band_gap_eV": 0.0, "states_at_fermi_level_per_eV_per_atom": 0.63, "unenhanced_sommerfeld_coefficient_mJ_per_K2_per_mol_of_atoms": 1.49, "density_g_per_cm3": 5.7, "volume_Å3_per_atom": 23.0, "magnetic_order": "ferromagnetic", "kind_of_order_is_decided_in_this_method": true, "net_moment_μB_per_formula_unit": 5.37, "formation_energy_with_spin_orbit_eV_per_atom": -0.817, "band_gap_with_spin_orbit_eV": 0.0, "states_at_fermi_level_with_spin_orbit_per_eV_per_atom": 0.65, "dimensions_of_bonding": 3, "is_polar": false, "nearest_neighbours_Å": {"Sc–Au": 2.76, "Sc–Sb": 2.97}, "neighbours": {"Sc1": "4 Sb at 3.09 Å, 1 Au at 3.11 Å and 6 Sc (2 at 3.37 and 4 at 3.38 Å)", "Sc2": "2 Au at 2.76 Å, 2 Sb at 2.97 Å and 8 Sc (2 at 3.28, 2 at 3.37 and 4 at 3.38 Å)", "Au": "9 Sc (6 at 2.76 and 3 at 3.11 Å) [tricapped trigonal prism]", "Sb": "9 Sc (3 at 2.97 and 6 at 3.09 Å)"}, "lowest_mixture_of_other_formulas": [{"formula": "Sc2Sb", "space_group": "P4/nmm", "share_of_atoms": 0.667, "formation_energy_eV_per_atom": -0.899, "structure_is_from": "the Materials Project"}, {"formula": "Sc2Au", "space_group": "Pnma", "share_of_atoms": 0.333, "formation_energy_eV_per_atom": -0.715, "structure_is_from": "the Materials Project"}], "energy_above_that_mixture_meV_per_atom": 35}, "structure": {"cell": {"a": 7.715, "c": 4.015}, "sites": [["Sc", "3f", 0.4037, 0, 0], ["Sc", "3g", 0.7542, 0, 0.5], ["Au", "1a", 0, 0, 0], ["Sb", "2d", "1/3", "2/3", 0.5]], "relaxed_in": "r²SCAN", "before_relaxation": {"source": "a calculated one from the Alexandria database", "space_group": "P-62m", "cell": {"a": 7.825, "c": 3.889}, "sites": [["Sc", "3f", 0.3964, 0, 0], ["Sc", "3g", 0.7462, 0, 0.5], ["Au", "1a", 0, 0, 0], ["Sb", "2d", "1/3", "2/3", 0.5]]}}, "run_times": {"relaxation_and_ground_state": ["The learned potential PET-MAD, first guess at the structure, which DFT may not use (9 atoms): 10 s on 4 vCPUs (AMD EPYC).", "Our DFT code, r²SCAN single point, 9 runs (9 atoms): from 15 s (250 k-points, light settings) to 2.6 min (250 k-points, spin-polarised, light settings) on 4 vCPUs, summing to 8.1 min.", "Our DFT code, r²SCAN single point, 2 runs (18 atoms, spin-polarised): 63 s (180 k-points, light settings) and 76 s (288 k-points) on 16 vCPUs (AMD EPYC).", "Our DFT code, r²SCAN relaxation, 2 runs (spin-polarised): 24 s (9 atoms, 250 k-points, 5 steps) and 70 s (18 atoms, 135 k-points, 6 steps) on 16 vCPUs (AMD EPYC).", "Our DFT code, r²SCAN single point, 4 runs (18 atoms, spin-polarised, light settings): from 83 s (5×5×5 k-mesh) to 6.0 min (180 k-points) on 16 vCPUs, summing to 17 min.", "Our DFT code, r²SCAN single point with band energies (9 atoms, 576 k-points, bands at 120 k-points, spin-polarised): 37 s on 16 vCPUs (Intel Xeon).", "Our DFT code, r²SCAN single point with density of states (9 atoms, 112 k-points, 896-point k-mesh for the density of states, spin-polarised): 16 s on 16 vCPUs (AMD EPYC).", "Our DFT code, r²SCAN+SOC single point with density of states (9 atoms, 112 k-points, 896-point k-mesh for the density of states): 66 s on 16 vCPUs (Intel Xeon).", "Together these used 6.8 vCPU-hours."]}}